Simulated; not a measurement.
{"formula": "Gd2CBr2", "space_group": "P-3m1", "property": "refractive index and optical absorption", "method": {"name": "r²SCAN+rVV10 by independent particles, moved to HSE06's gap, without excitons, local fields, phonons or spin–orbit coupling", "program": "dft", "known_error": "We have no test on magnets, and in our tests on 54 other crystals with direct gaps over 1.2 eV, it missed the refractive index measured below the gap by 3% on average."}, "notes": ["In a magnet one shift for all transitions is crude, and those within an ion's own shell, which colour many such crystals, are missing. Local fields would lower the index and the absorption most for light polarised perpendicular to its layers. In our tests on four layered semiconductors, that index less the one within the layers was 0.2 to 0.6 too high, so a large birefringence may be half the real one, and a small one many times too small or of the wrong sign. r²SCAN+rVV10 misplaces the f levels of Gd, so the transitions from or to them are unreliable.", "The remaining notes are on the crystal's structure and ground state.", "r²SCAN+rVV10 can choose the wrong magnetic order, or give one to a crystal that really has none."], "caution": "The crystal's structure or ground state is in some doubt; see the notes after the results.", "values": {"refractive_index_at_long_wavelengths": 2.8, "electronic_permittivity": 7.84, "refractive_index_at_589_nm": 2.56, "refractive_index_at_589_nm_by_polarisation": {"across c": 2.51, "along c": 2.73}, "birefringence_at_long_wavelengths": 0.475, "birefringence_at_589_nm": 0.219, "abbe_number": null, "onset_of_direct_absorption_at_1_per_μm_eV": 1.05, "onset_above_band_gap_eV": 0.08, "onset_of_direct_absorption_at_10_per_μm_eV": 1.11, "direct_absorption_at_589_nm_per_μm": 15, "efficiency_of_an_ideal_solar_cell_0.5_μm_thick_by_direct_absorption_percent": 28.5}, "structure": {"cell": {"a": 3.794, "c": 9.787}, "sites": [["Gd", "2d", "1/3", "2/3", 0.1387], ["C", "1a", 0, 0, 0], ["Br", "2d", "1/3", "2/3", 0.6635]], "relaxed_in": "r²SCAN+rVV10", "starting_structure": "a calculated one from the Alexandria database"}, "ground_state": {"method": "r²SCAN+rVV10", "program": "dft", "energy_above_hull_meV_per_atom": 15, "magnetic_order": "ferromagnetic", "kind_of_order_is_decided_in_this_method": false}, "notes_on_the_results": {"notes": ["Every transition is moved up by 0.43 eV, which makes the least direct gap 1.05 eV, as in HSE06. The band gap in HSE06 is 0.97 eV, and without phonons nothing is absorbed between the two.", "The transition across r²SCAN+rVV10's least direct gap, at M, is allowed: its Kane energy 2|p|²/m is 1.11 eV, as a mean over polarisations (1.7 across c and 0.00 along c).", "Some polarisation reaches 1 per μm at 1.05 eV, and at 1.37 eV all of them do, a spread of 0.31 eV. By axis, it is first reached at 1.05 eV across c and 1.37 eV along c.", "Up to 8 eV, the mean ε₂, smoothed by 0.1 eV, has peaks of 5.5 at 1.2 eV, 3.8 at 3.0 eV and 6.0 at 6.5 eV.", "Light of 589 nm lies above the direct gap, so the index there is the real part of a complex one, which we haven't tested and which can change fast with the wavelength. The mean index doesn't rise from 656 nm to 486, where it is 2.76 and 2.45, so it has no Abbe number.", "Sunlight (AM1.5G) offers 49.7 mA/cm² above the band gap of 0.97 eV, of which a film 500 nm thick on a mirror, with no reflection at its front, absorbs 45.4 by direct transitions. With only the radiative loss of a perfect absorber with that gap, a film's efficiency would be 28.5%.", "The onsets share the error of HSE06's gap. In our tests on 27 semiconductors to which it gave under 1 eV, HSE06 missed the measured gap by 0.2 eV on average.", "The remaining notes are on the crystal's structure and ground state.", "The magnetic order is undecided, since the lowest states are too close to rank with confidence.", "The gap depends on the order: in r²SCAN+rVV10 and on the same k-points, another state, with opposed spins and no net moment, has a gap that is 0.44 eV wider.", "At its size, the gap in r²SCAN+rVV10 is typically 20 to 40% too narrow, by our tests, and can be under half the real one."]}, "run_times": {"this_property": ["HSE06 single point with band energies, 2 runs (5 atoms, 72 k-points, bands at 1 k-point, spin-polarised): 21 to 22 s each on 16 vCPUs (Intel Xeon).", "PBEsol+U single point, 2 runs (5 atoms, 36 k-points, spin-polarised): 5 s each on 4 vCPUs (Intel Xeon).", "PBEsol+U search for the lowest filling of the orbitals (5 atoms, 36 k-points, spin-polarised, light settings): 4 s on 4 vCPUs (Intel Xeon).", "r²SCAN+rVV10 single point with independent-particle optics (5 atoms, 400 k-points, 82 bands, k·p interpolation between the k-points, spin-polarised): 63 s on 4 vCPUs (Intel Xeon).", "r²SCAN+rVV10 single point with independent-particle optics (5 atoms, 400 k-points, 1 k-point for the optics, 33 empty bands, spin-polarised): 52 s on 4 vCPUs (Intel Xeon).", "Together these used 20 vCPU-minutes."]}}